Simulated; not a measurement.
{"formula": "Hf2Se3S", "space_group": "P-3m1", "property": "spin–orbit splittings at the band edges", "method": {"name": "r²SCAN with spin–orbit coupling", "program": "dft", "known_error": "In our tests on 11 semiconductors with no atom heavier than tellurium, r²SCAN's split-off energies were typically 5% under the measured ones (in Carrier and Wei, arXiv:cond-mat/0403409), while its gaps are usually too narrow, and its spin splittings have had only one test against measurement (Sakano et al., arXiv:1205.3005)."}, "notes": ["The bands, and so the gap, were made self-consistent with spin–orbit coupling, with no atom moved.", "The crystal has an inversion, which with time reversal keeps every level twofold, so no band's spins are split.", "The remaining notes are on the crystal's structure and ground state.", "With spin–orbit coupling a gap in r²SCAN+rVV10 is usually too narrow, so it needn't be nearer the real one than the gap without."], "caution": "The crystal's structure or ground state is in some doubt; see the notes after the results.", "values": {"r²SCAN_gap_without_the_coupling_eV": 0.86, "r²SCAN_gap_with_the_coupling_eV": 0.7, "valence_top_at": "Γ", "conduction_bottom_at": "A", "valence_split_off_energy_eV": 0.47, "valence_spin_splitting_meV": 0, "valence_spin_splitting_coefficient_α_eV_Å": 0, "conduction_spin_splitting_meV": 0, "conduction_spin_splitting_coefficient_α_eV_Å": 0}, "measured": ["Measured on Hf2Se3S (alloy, P-3m1): band gap 1.35 eV (300 K, optical absorption edge)."], "structure": {"cell": {"a": 7.438, "c": 6.157}, "sites": [["Hf", "1a", 0, 0, 0], ["Hf", "3e", 0.5, 0, 0], ["Se", "6i", 0.1664, 0.8336, 0.2564], ["S", "2d", "1/3", "2/3", 0.7757]], "relaxed_in": "r²SCAN+rVV10", "starting_structure": "a calculated one from the Alexandria database"}, "ground_state": {"method": "r²SCAN+rVV10", "program": "dft", "energy_above_hull_meV_per_atom": 3, "magnetic_order": "none"}, "notes_on_the_results": {"notes": ["Without the coupling, the valence edge at Γ has three levels within 24 meV. With it, the second pair of levels there lies 31 meV lower than the first, and the third 483 meV lower. That fits one threefold level which the crystal field has split, with a split-off energy of 467 meV, though the levels' orbitals weren't examined.", "Without the coupling, the conduction edge at A has three levels within 209 meV. With it, the second pair of levels there lies 11 meV higher than the first, and the third 213 meV higher. The closest fit to one threefold level has a split-off energy of 16 meV. That doesn't count as a value, since unrelated levels can fit so small an energy by chance.", "The remaining notes are on the crystal's structure and ground state.", "At its size, the gap in r²SCAN+rVV10 is typically 20 to 40% too narrow, by our tests, and can be under half the real one."]}, "run_times": {"this_property": ["r²SCAN single point, 2 runs (12 atoms): 13 s (36 k-points) and 15 s (150 k-points) on 4 vCPUs (AMD EPYC).", "r²SCAN single point with band energies (12 atoms, 5×5×5 k-mesh, bands at 87 k-points): 13 s on 16 vCPUs (AMD EPYC).", "r²SCAN single point with band energies, 2 runs (12 atoms, 5×5×5 k-mesh): 17 s (bands at 18 k-points) and 22 s (bands at 17 k-points) on 4 vCPUs (AMD EPYC).", "r²SCAN+SOC single point with band energies (12 atoms, 80 k-points, with a search for the band edges over many further k-points): 14 s on 16 vCPUs (AMD EPYC).", "Together these used 12 vCPU-minutes."]}}